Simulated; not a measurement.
{"material": "Mo₂B on InP(001)", "family": "metallic compounds on III–V and II–VI semiconductors", "design": {"semiconductor": "InP", "face": "(001)", "contact": "Mo2B"}, "name": "Mo₂B on InP(001)", "semiconductor": "InP", "semiconductor_face": "(001)", "contact": "Mo2B", "contact_structure": "relaxed from COD 1511240", "contact_space_group": "I4/mcm", "spin": "none, so any magnetic order is left out", "terminating_element": null, "segregated_element": null, "method": "Periodic cells of alternating semiconductor and contact, each with two interfaces and its own orientation of the contact, which takes the strain. The learned potential PET-MAD chose each cell's endings and arrangement. Our DFT code then relaxed all but the semiconductor's middle in r²SCAN (PAW, 480 eV). A barrier joins r²SCAN's Fermi level to the bulk's HSE06 band edges through the electrostatic potential in that middle, with spin–orbit coupling in the valence edge. It and the interface energy are means of the cell's two interfaces. The interface energy is against the bulk semiconductor and the strained contact, whose strain energy is the learned potential's, at the chemical potentials given, which are in the middle of any range that is left free, and against the pure element for any added atoms. That with no reservoir has each cell at the potentials that favour it least, of those that the two crystals allow. A relaxation has settled once its forces are under 0.12 eV/Å and the next step promises under 0.03 eV, or once they are under 0.35 eV/Å and two steps have gained under 0.03 eV.", "check_against_measurements": {"summary": "This method failed its comparison with measurements on such contacts. Against 47 published barriers of cleanly laid contacts on III–V crystals, nearly all pure metals and two on an antimony-covered face, it was 0.30 eV off (root mean square), and 0.19 eV too low on average. The difference between two contacts on one crystal was 0.22 eV off, which is worse than the 0.17 eV of predicting none, though the difference between two semiconductors under one metal did beat that. These compounds, the ordered alloys and interface energies are unchecked. So these values are this method's, and aren't known to be a real contact's.", "properties": {}}, "notes": ["every interface is clean and at 0 K; the search lets the outer 3 to 4 Å of each crystal mix, which for a reactive metal can take up most or all of the contact, as that may be only 11 Å thick", "the search is short and can miss the lowest arrangement, and the barriers have no image lowering or band bending", "the k-mesh is shifted to leave out the zone's centre, so states at a band's very edge aren't sampled; a negative barrier means that the Fermi level lies in the band, and its size is rough", "VASP supplied the band edges' small steps from the k-mesh to the true extrema, and the spin–orbit shift"], "caution": "Some of these results are doubtful; see the notes after them.", "electron_barrier_eV": 0.34, "hole_barrier_eV": 0.99, "hse06_band_gap_eV": 1.34, "interface_energy_J_per_m2": 1.34, "interface_energy_with_no_reservoir_J_per_m2": 1.81, "values_are": "means over the cells", "cells_without_a_result": 0, "barrier_standard_error_eV": 0.1, "barrier_standard_error_is": "from the 0.14 eV by which such a contact's cells usually scatter", "chemical_potentials_against_the_elements_eV": {"In": -0.38, "P": -0.38, "Mo": -0.25, "B": -0.49}, "cells": [{"contact_face": "(211)", "contact_strains_percent": [3.1, 1.9], "area_angstrom2": 69.7, "formula": "B21In32Mo45P39", "electron_barrier_eV": 0.41, "hole_barrier_eV": 0.92, "interface_energy_J_per_m2": 1.34, "rough_electron_barriers_at_the_semiconductors_upper_and_lower_faces_from_the_field_in_its_middle_eV": [0.3, 0.52], "k_mesh": [4, 4, 1], "largest_force_eV_per_angstrom": 0.082, "relaxation_settled": true, "thickest_mixed_layer_angstrom": 0.1, "contact_atoms": 66, "contact_atoms_over_3.6_angstrom_from_the_semiconductors": 34, "structure_from_the_learned_potential": {"lattice_angstrom": [[-8.349, 0.0, 0.0], [-4.174, -8.349, 0.0], [-0.012, 1.012, 37.28]], "species": ["B", "B", "Mo", "Mo", "Mo", "Mo", "Mo", "Mo", "Mo", "Mo", "B", "B", "B", "B", "Mo", "Mo", "Mo", "Mo", "Mo", "Mo", "P", "P", "P", "P", "P", "P", "In", "In", "In", "In", "P", "P", "P", "P", "In", "In", "In", "In", "P", "P", "P", "P", "In", "In", "In", "In", "P", "P", "P", "P", "In", "In", "In", "In", "P", "P", "P", "P", "In", "In", "In", "In", "P", "P", "P", "P", "In", "In", "In", "In", "P", "P", "P", "P", "In", "In", "In", "In", "P", "P", "P", "P", "In", "In", "In", "In", "P", "P", "P", "P", "B", "Mo", "P", "Mo", "Mo", "Mo", "Mo", "Mo", "Mo", "B", "B", "B", "B", "Mo", "Mo", "Mo", "Mo", "Mo", "Mo", "Mo", "Mo", "B", "B", "B", "B", "Mo", "Mo", "Mo", "Mo", "Mo", "Mo", "Mo", "Mo", "B", "B", "B", "B", "Mo", "Mo", "Mo", "Mo", "Mo", "Mo", "Mo", "Mo", "B", "B"], "cartesian_positions_angstrom": [[-5.369, -5.878, -15.804], [-7.458, -1.702, -15.8], [-3.527, -2.377, -15.643], [-9.765, -6.548, -15.636], [-9.032, -3.544, -15.236], [-6.964, -7.733, -15.21], [-4.199, -7.856, -15.212], [-6.286, -3.679, -15.198], [-5.537, -0.742, -14.804], [-3.434, -4.907, -14.773], [-7.874, -5.564, -14.638], [-1.651, -1.383, -14.597], [-9.528, -5.267, -13.804], [-3.281, -1.093, -13.787], [-7.884, -1.586, -13.442], [-5.723, -5.779, -13.418], [-2.164, -3.102, -13.09], [-11.17, -6.951, -13.032], [-8.348, -7.232, -13.019], [-4.978, -2.788, -12.928], [-7.142, -3.869, -12.786], [-4.956, -7.992, -12.798], [-5.85, -0.58, -12.348], [-3.784, -4.794, -12.254], [-9.0, -4.945, -11.967], [-3.397, -1.172, -11.867], [-6.403, -6.336, -10.634], [-1.414, -2.099, -10.304], [-6.828, -2.109, -10.268], [-10.639, -6.295, -10.228], [-6.341, -4.276, -8.967], [-6.128, -8.29, -8.923], [-2.143, -4.148, -8.821], [-6.223, -0.041, -8.794], [0.033, 0.048, -7.312], [-4.061, -0.027, -7.436], [-8.372, -4.236, -7.373], [-4.263, -4.14, -7.422], [-4.177, -6.204, -5.89], [-8.339, -6.312, -5.905], [-8.349, -2.106, -5.918], [-4.178, -2.081, -5.918], [-6.262, -2.087, -4.428], [-2.087, -2.087, -4.428], [-6.262, -6.262, -4.428], [-10.436, -6.262, -4.428], [-10.436, -8.349, -2.952], [-6.262, -8.349, -2.952], [-6.262, -4.174, -2.952], [-2.087, -4.174, -2.952], [-4.174, -4.174, -1.476], [-8.349, -4.174, -1.476], [0.0, 0.0, -1.476], [-4.174, 0.0, -1.476], [-4.174, -2.087, 0.0], [-8.349, -2.087, 0.0], [-4.174, -6.262, 0.0], [-8.349, -6.262, 0.0], [-10.436, -6.262, 1.476], [-6.262, -6.262, 1.476], [-6.262, -2.087, 1.476], [-2.087, -2.087, 1.476], [-2.087, -4.174, 2.952], [-6.262, -4.174, 2.952], [-10.436, -8.349, 2.952], [-6.262, -8.349, 2.952], [-4.174, 0.0, 4.428], [0.0, 0.0, 4.428], [-4.174, -4.174, 4.428], [-8.349, -4.174, 4.428], [-8.32, -6.276, 5.918], [-4.198, -6.256, 5.913], [-4.22, -2.088, 5.941], [-8.306, -2.081, 5.885], [-2.059, -2.015, 7.292], [-6.303, -2.11, 7.474], [-10.437, -6.311, 7.331], [-6.256, -6.197, 7.445], [-2.112, -4.155, 8.688], [-1.867, 0.001, 8.838], [-10.442, -8.319, 8.945], [-6.588, -4.176, 9.024], [-4.267, -4.065, 10.001], [-4.031, -0.059, 10.143], [-8.282, -0.273, 10.623], [-8.939, -4.433, 10.718], [-3.879, -2.121, 11.696], [-4.074, -6.007, 11.75], [-7.375, -6.985, 12.255], [-7.172, -3.321, 12.668], [-5.019, -7.462, 12.948], [-3.078, -3.984, 13.046], [-6.023, -0.138, 13.04], [-5.834, -5.325, 13.33], [-8.163, -1.121, 13.337], [-2.485, -0.916, 13.37], [-8.719, -5.157, 13.429], [-5.198, -2.302, 13.765], [-11.366, -6.6, 13.88], [-9.726, -2.929, 14.098], [-7.606, -7.121, 14.17], [-3.028, -2.651, 14.928], [-9.219, -6.833, 14.977], [-7.47, -3.294, 15.143], [-5.34, -7.428, 15.195], [-4.607, -4.501, 15.529], [-6.682, -0.355, 15.546], [-10.182, -4.664, 15.591], [-3.91, -0.462, 15.588], [-1.135, -1.668, 15.996], [-7.349, -5.815, 16.03], [-5.527, -2.308, 16.169], [-3.452, -6.475, 16.209], [-7.281, -2.018, 17.103], [-5.168, -6.177, 17.118], [-3.337, -2.638, 17.318], [-9.599, -6.809, 17.315], [-6.112, -3.984, 17.727], [-12.367, -8.173, 17.739], [-6.774, -8.014, 17.739], [-8.857, -3.829, 17.741], [-5.385, -1.043, 18.158], [-3.292, -5.205, 18.158], [-7.72, -5.822, 18.376], [-1.456, -1.642, 18.375], [-9.444, -5.538, 19.27], [-3.186, -1.364, 19.272], [-5.514, -6.138, 19.489], [-7.604, -1.968, 19.484], [-8.296, -7.509, 19.919], [-2.031, -3.336, 19.915], [-4.794, -3.187, 19.916], [-11.056, -7.366, 19.908], [-7.555, -4.544, 20.316], [-1.308, -0.372, 20.33], [-5.717, -0.984, 20.537], [-3.617, -5.151, 20.541]]}, "structure_relaxed_in_r2scan": {"lattice_angstrom": [[-8.349, 0.0, 0.0], [-4.174, -8.349, 0.0], [0.035, 0.939, 37.282]], "species": ["B", "B", "Mo", "Mo", "Mo", "Mo", "Mo", "Mo", "Mo", "Mo", "B", "B", "B", "B", "Mo", "Mo", "Mo", "Mo", "Mo", "Mo", "P", "P", "P", "P", "P", "P", "In", "In", "In", "In", "P", "P", "P", "P", "In", "In", "In", "In", "P", "P", "P", "P", "In", "In", "In", "In", "P", "P", "P", "P", "In", "In", "In", "In", "P", "P", "P", "P", "In", "In", "In", "In", "P", "P", "P", "P", "In", "In", "In", "In", "P", "P", "P", "P", "In", "In", "In", "In", "P", "P", "P", "P", "In", "In", "In", "In", "P", "P", "P", "P", "B", "Mo", "P", "Mo", "Mo", "Mo", "Mo", "Mo", "Mo", "B", "B", "B", "B", "Mo", "Mo", "Mo", "Mo", "Mo", "Mo", "Mo", "Mo", "B", "B", "B", "B", "Mo", "Mo", "Mo", "Mo", "Mo", "Mo", "Mo", "Mo", "B", "B", "B", "B", "Mo", "Mo", "Mo", "Mo", "Mo", "Mo", "Mo", "Mo", "B", "B"], "cartesian_positions_angstrom": [[-5.426, -5.834, -15.787], [-7.516, -1.658, -15.779], [-3.567, -2.319, -15.637], [-9.813, -6.474, -15.646], [-9.046, -3.513, -15.262], [-6.971, -7.724, -15.264], [-4.261, -7.815, -15.179], [-6.326, -3.633, -15.204], [-5.582, -0.685, -14.833], [-3.486, -4.856, -14.802], [-7.873, -5.535, -14.69], [-1.632, -1.349, -14.604], [-9.541, -5.213, -13.813], [-3.258, -1.028, -13.8], [-7.871, -1.563, -13.386], [-5.764, -5.755, -13.432], [-2.156, -3.044, -13.13], [-11.163, -6.798, -12.915], [-8.348, -7.17, -13.073], [-5.013, -2.734, -12.872], [-7.141, -3.843, -12.787], [-4.87, -7.917, -12.711], [-5.828, -0.502, -12.375], [-3.85, -4.727, -12.213], [-9.019, -4.932, -11.955], [-3.407, -1.109, -11.883], [-6.398, -6.356, -10.636], [-1.366, -2.122, -10.405], [-6.708, -2.179, -10.314], [-10.696, -6.307, -10.159], [-6.349, -4.317, -8.927], [-6.117, -8.345, -8.951], [-2.137, -4.126, -8.826], [-6.208, -0.098, -8.807], [0.042, 0.021, -7.334], [-4.045, -0.054, -7.446], [-8.393, -4.252, -7.363], [-4.249, -4.149, -7.414], [-4.175, -6.23, -5.896], [-8.34, -6.335, -5.906], [-8.35, -2.117, -5.912], [-4.176, -2.091, -5.905], [-6.262, -2.087, -4.428], [-2.087, -2.087, -4.428], [-6.262, -6.262, -4.428], [-10.436, -6.262, -4.428], [-10.436, -8.349, -2.952], [-6.262, -8.349, -2.952], [-6.262, -4.174, -2.952], [-2.087, -4.174, -2.952], [-4.174, -4.174, -1.476], [-8.349, -4.174, -1.476], [0.0, 0.0, -1.476], [-4.174, 0.0, -1.476], [-4.174, -2.087, 0.0], [-8.349, -2.087, 0.0], [-4.174, -6.262, 0.0], [-8.349, -6.262, 0.0], [-10.436, -6.262, 1.476], [-6.262, -6.262, 1.476], [-6.262, -2.087, 1.476], [-2.087, -2.087, 1.476], [-2.087, -4.174, 2.952], [-6.262, -4.174, 2.952], [-10.436, -8.349, 2.952], [-6.262, -8.349, 2.952], [-4.174, 0.0, 4.428], [0.0, 0.0, 4.428], [-4.174, -4.174, 4.428], [-8.349, -4.174, 4.428], [-8.319, -6.269, 5.911], [-4.198, -6.249, 5.909], [-4.206, -2.083, 5.935], [-8.287, -2.077, 5.882], [-2.041, -1.989, 7.286], [-6.283, -2.108, 7.482], [-10.435, -6.284, 7.332], [-6.257, -6.152, 7.446], [-2.129, -4.12, 8.699], [-1.812, 0.036, 8.826], [-10.39, -8.295, 8.933], [-6.624, -4.148, 9.037], [-4.306, -4.048, 9.997], [-3.963, -0.046, 10.124], [-8.214, -0.25, 10.606], [-9.081, -4.442, 10.8], [-3.909, -2.091, 11.696], [-4.019, -5.976, 11.736], [-7.238, -7.071, 12.29], [-7.162, -3.328, 12.662], [-5.21, -7.483, 12.932], [-3.115, -3.961, 13.082], [-6.105, -0.16, 13.08], [-5.77, -5.26, 13.325], [-8.246, -1.15, 13.269], [-2.533, -1.045, 13.458], [-8.671, -5.186, 13.451], [-5.192, -2.289, 13.776], [-11.406, -6.592, 13.874], [-9.716, -2.983, 14.107], [-7.655, -7.181, 14.182], [-3.067, -2.701, 15.004], [-9.268, -6.85, 14.985], [-7.476, -3.316, 15.159], [-5.354, -7.452, 15.197], [-4.625, -4.546, 15.547], [-6.718, -0.401, 15.547], [-10.216, -4.686, 15.597], [-3.949, -0.484, 15.624], [-1.135, -1.707, 16.001], [-7.354, -5.884, 16.034], [-5.517, -2.339, 16.147], [-3.446, -6.511, 16.196], [-7.334, -2.052, 17.129], [-5.202, -6.207, 17.14], [-3.333, -2.641, 17.344], [-9.616, -6.824, 17.329], [-6.108, -3.985, 17.729], [-12.365, -8.179, 17.731], [-6.784, -8.079, 17.761], [-8.862, -3.882, 17.762], [-5.418, -1.081, 18.143], [-3.321, -5.251, 18.156], [-7.69, -5.867, 18.354], [-1.416, -1.674, 18.36], [-9.481, -5.577, 19.287], [-3.222, -1.391, 19.302], [-5.488, -6.151, 19.502], [-7.585, -1.984, 19.507], [-8.293, -7.533, 19.898], [-2.041, -3.362, 19.89], [-4.797, -3.243, 19.918], [-11.057, -7.41, 19.932], [-7.55, -4.609, 20.289], [-1.29, -0.438, 20.323], [-5.676, -1.021, 20.52], [-3.588, -5.192, 20.54]]}}, {"contact_face": "(100)", "contact_strains_percent": [4.2, -4.7], "area_angstrom2": 104.6, "formula": "B32In48Mo80P56", "electron_barrier_eV": 0.27, "hole_barrier_eV": 1.07, "interface_energy_J_per_m2": 1.35, "k_mesh": [4, 2, 1], "largest_force_eV_per_angstrom": 0.049, "relaxation_settled": true, "thickest_mixed_layer_angstrom": 0.0, "contact_atoms": 112, "contact_atoms_over_3.6_angstrom_from_the_semiconductors": 70, "structure_from_the_learned_potential": {"lattice_angstrom": [[-4.174, 8.349, 0.0], [-8.349, -8.349, 0.0], [-0.068, -4.667, 38.37]], "species": ["Mo", "Mo", "Mo", "Mo", "Mo", "Mo", "Mo", "Mo", "B", "B", "B", "B", "B", "B", "B", "B", "Mo", "Mo", "Mo", "Mo", "Mo", "Mo", "Mo", "Mo", "Mo", "Mo", "Mo", "Mo", "Mo", "Mo", "Mo", "Mo", "P", "P", "P", "P", "P", "P", "P", "In", "In", "In", "In", "In", "In", "P", "P", "P", "P", "P", "P", "In", "In", "In", "In", "In", "In", "P", "P", "P", "P", "P", "P", "In", "In", "In", "In", "In", "In", "P", "P", "P", "P", "P", "P", "In", "In", "In", "In", "In", "In", "P", "P", "P", "P", "P", "P", "In", "In", "In", "In", "In", "In", "P", "P", "P", "P", "P", "P", "In", "In", "In", "In", "In", "In", "P", "P", "P", "P", "P", "P", "In", "In", "In", "In", "In", "In", "P", "P", "P", "P", "P", "P", "In", "In", "In", "In", "In", "In", "P", "P", "P", "P", "P", "P", "P", "Mo", "Mo", "Mo", "Mo", "Mo", "Mo", "Mo", "Mo", "Mo", "Mo", "Mo", "Mo", "Mo", "Mo", "Mo", "Mo", "B", "B", "B", "B", "B", "B", "B", "B", "Mo", "Mo", "Mo", "Mo", "Mo", "Mo", "Mo", "Mo", "Mo", "Mo", "Mo", "Mo", "Mo", "Mo", "Mo", "Mo", "B", "B", "B", "B", "B", "B", "B", "B", "Mo", "Mo", "Mo", "Mo", "Mo", "Mo", "Mo", "Mo", "Mo", "Mo", "Mo", "Mo", "Mo", "Mo", "Mo", "Mo", "B", "B", "B", "B", "B", "B", "B", "B", "Mo", "Mo", "Mo", "Mo", "Mo", "Mo", "Mo", "Mo"], "cartesian_positions_angstrom": [[-6.303, 3.062, -16.003], [-7.364, -7.38, -15.964], [-9.432, -3.209, -15.944], [-4.244, -1.12, -15.945], [-1.825, 2.382, -15.907], [-4.938, -3.886, -15.87], [-3.894, 6.555, -15.853], [-7.079, 0.28, -15.853], [-2.866, 0.48, -15.022], [-5.988, -5.794, -15.01], [-2.06, -1.26, -14.994], [-4.117, 2.89, -14.997], [-9.363, 0.8, -14.989], [-4.963, 4.644, -14.984], [-8.063, -1.654, -14.964], [-7.232, -3.366, -14.935], [-5.169, 0.955, -14.183], [-8.317, -5.298, -14.149], [-7.978, 2.41, -14.103], [-7.224, 5.133, -14.085], [-10.357, -1.14, -14.04], [-0.72, 0.383, -14.051], [-2.805, 4.538, -14.013], [-5.913, -1.708, -13.975], [-2.666, 2.007, -13.254], [-5.699, -4.244, -13.227], [-8.002, -0.069, -13.218], [-4.872, 6.214, -13.21], [-5.347, 3.356, -13.156], [-3.279, -0.688, -13.113], [-10.584, 1.384, -13.108], [-8.415, -2.772, -12.979], [-9.7, -4.668, -12.183], [-11.864, -0.408, -12.16], [-4.474, -2.52, -12.062], [-7.51, -5.066, -11.838], [-4.489, 1.193, -11.818], [-8.436, 1.908, -11.777], [-3.96, 4.648, -11.665], [-10.096, -2.054, -10.674], [-6.74, -2.005, -10.66], [-6.19, 6.283, -10.647], [-2.321, 2.034, -10.255], [-6.367, 2.092, -10.185], [-10.33, 2.064, -9.938], [-6.284, 4.293, -8.925], [-2.054, -0.098, -8.902], [-6.311, -0.095, -8.88], [-10.416, -4.12, -8.891], [-6.265, -3.996, -8.852], [-10.416, -0.159, -8.805], [-4.176, -0.016, -7.434], [-4.164, 4.201, -7.437], [-8.36, -8.389, -7.359], [-8.362, -4.198, -7.385], [-8.335, -0.027, -7.318], [-4.173, -4.098, -7.384], [-4.181, 2.091, -5.959], [-4.181, 6.235, -5.894], [-8.342, -6.287, -5.911], [-8.349, -2.121, -5.882], [-8.346, 2.122, -5.929], [-4.167, -2.047, -5.891], [-6.262, 6.262, -4.428], [-2.087, 2.087, -4.428], [-10.436, -2.087, -4.428], [-10.436, 2.087, -4.428], [-6.262, -2.087, -4.428], [-6.262, 2.087, -4.428], [-2.087, 0.0, -2.952], [-10.436, -4.174, -2.952], [-10.436, 0.0, -2.952], [-6.262, -4.174, -2.952], [-6.262, 0.0, -2.952], [-6.262, 4.174, -2.952], [-4.174, 4.174, -1.476], [-8.349, -8.349, -1.476], [-8.349, -4.174, -1.476], [-8.349, 0.0, -1.476], [-4.174, -4.174, -1.476], [-4.174, 0.0, -1.476], [-4.174, 6.262, 0.0], [-8.349, -6.262, 0.0], [-8.349, -2.087, 0.0], [-8.349, 2.087, 0.0], [-4.174, -2.087, 0.0], [-4.174, 2.087, 0.0], [-2.087, 2.087, 1.476], [-10.436, -2.087, 1.476], [-10.436, 2.087, 1.476], [-6.262, -2.087, 1.476], [-6.262, 2.087, 1.476], [-2.087, -2.087, 1.476], [-10.436, -4.174, 2.952], [-10.436, 0.0, 2.952], [-6.262, -4.174, 2.952], [-6.262, 0.0, 2.952], [-6.262, 4.174, 2.952], [-2.087, 0.0, 2.952], [0.0, 0.0, 4.428], [-8.349, -4.174, 4.428], [-8.349, 0.0, 4.428], [-4.174, -4.174, 4.428], [-4.174, 0.0, 4.428], [-4.174, 4.174, 4.428], [-8.352, -6.261, 5.929], [-8.404, -2.089, 5.913], [-8.431, 2.083, 5.903], [-4.177, -2.088, 5.917], [-4.102, 2.087, 5.911], [-4.108, 6.264, 5.916], [-10.428, -2.083, 7.499], [-6.314, -6.275, 7.463], [-6.312, -2.11, 7.335], [-6.272, 2.033, 7.217], [-2.037, -2.046, 7.318], [-2.039, 2.127, 7.463], [-6.214, 4.119, 8.651], [-6.36, 0.007, 8.748], [-1.962, -0.019, 8.872], [-6.447, -4.129, 8.898], [-10.475, 0.006, 9.008], [-10.364, -4.156, 9.043], [-4.181, -4.135, 9.979], [-4.202, -0.059, 10.078], [-4.234, 3.952, 10.276], [-8.361, 0.11, 10.474], [-4.182, 8.18, 10.658], [-8.345, -3.872, 10.793], [-5.767, 5.607, 11.757], [-4.027, 1.801, 11.852], [-6.323, -1.462, 11.903], [-3.755, -2.105, 11.879], [-8.345, 2.558, 11.904], [-8.242, -6.234, 12.086], [-10.384, -1.971, 12.219], [-7.472, 0.488, 13.144], [-5.325, -3.609, 13.138], [-4.245, 6.782, 13.158], [-8.164, -2.273, 13.195], [-2.149, 2.545, 13.22], [-4.759, 3.923, 13.227], [-2.832, -0.165, 13.285], [-10.217, 1.931, 13.285], [-6.849, 5.65, 14.034], [-7.987, -4.682, 14.049], [-10.042, -0.493, 14.118], [-4.806, 1.488, 14.134], [-8.683, -7.552, 14.161], [-10.788, -3.392, 14.178], [-7.634, 2.958, 14.18], [-5.592, -1.199, 14.206], [-5.786, -4.891, 15.002], [-6.601, -3.13, 14.998], [-7.867, -0.722, 15.026], [-4.7, 5.519, 15.024], [-1.361, -1.09, 15.023], [-8.663, 1.07, 15.034], [-3.438, 3.069, 15.07], [-2.62, 1.366, 15.069], [-3.654, -0.548, 15.902], [-5.753, 3.624, 15.908], [-8.926, -2.614, 15.919], [-6.832, -6.788, 15.92], [-4.397, -3.312, 15.978], [-9.592, -5.397, 16.022], [-11.696, -1.23, 16.025], [-6.507, 0.866, 16.045], [-1.152, 0.477, 16.833], [-6.383, -1.608, 16.815], [-3.241, 4.647, 16.841], [-8.477, 2.589, 16.834], [-3.969, 1.87, 16.95], [-9.19, -0.192, 16.925], [-6.056, 6.049, 16.914], [-7.104, -4.369, 16.905], [-8.145, -6.285, 17.819], [-5.005, -0.038, 17.804], [-10.23, -2.111, 17.818], [-7.094, 4.149, 17.804], [-9.418, -3.848, 17.823], [-6.294, 2.422, 17.821], [-11.505, 0.328, 17.823], [-4.202, -1.769, 17.804], [-2.112, 2.588, 18.726], [-7.331, 0.508, 18.713], [-4.205, 6.768, 18.71], [-5.252, -3.669, 18.703], [-4.923, 3.988, 18.808], [-10.149, 1.91, 18.813], [-2.837, -0.186, 18.804], [-8.056, -2.27, 18.803], [-7.954, -4.735, 19.613], [-4.817, 1.523, 19.622], [-10.034, -0.556, 19.612], [-2.73, -2.647, 19.601], [-10.763, -3.34, 19.707], [-7.63, 2.926, 19.704], [-8.665, -7.512, 19.716], [-5.536, -1.252, 19.697], [-6.583, -3.169, 20.596], [-3.444, 3.097, 20.607], [-8.669, 1.024, 20.598], [-1.364, -1.057, 20.594], [-7.858, -0.715, 20.605], [-4.724, 5.546, 20.604], [-5.78, -4.898, 20.612], [-2.635, 1.359, 20.62], [-8.909, -2.626, 21.471], [-5.765, 3.632, 21.481], [-6.81, -6.811, 21.512], [-3.688, -0.532, 21.497], [-11.702, -1.225, 21.583], [-4.411, -3.328, 21.576], [-9.628, -5.415, 21.608], [-6.507, 0.868, 21.595]]}, "structure_relaxed_in_r2scan": {"lattice_angstrom": [[-4.174, 8.349, 0.0], [-8.349, -8.349, 0.0], [-0.064, -4.653, 38.373]], "species": ["Mo", "Mo", "Mo", "Mo", "Mo", "Mo", "Mo", "Mo", "B", "B", "B", "B", "B", "B", "B", "B", "Mo", "Mo", "Mo", "Mo", "Mo", "Mo", "Mo", "Mo", "Mo", "Mo", "Mo", "Mo", "Mo", "Mo", "Mo", "Mo", "P", "P", "P", "P", "P", "P", "P", "In", "In", "In", "In", "In", "In", "P", "P", "P", "P", "P", "P", "In", "In", "In", "In", "In", "In", "P", "P", "P", "P", "P", "P", "In", "In", "In", "In", "In", "In", "P", "P", "P", "P", "P", "P", "In", "In", "In", "In", "In", "In", "P", "P", "P", "P", "P", "P", "In", "In", "In", "In", "In", "In", "P", "P", "P", "P", "P", "P", "In", "In", "In", "In", "In", "In", "P", "P", "P", "P", "P", "P", "In", "In", "In", "In", "In", "In", "P", "P", "P", "P", "P", "P", "In", "In", "In", "In", "In", "In", "P", "P", "P", "P", "P", "P", "P", "Mo", "Mo", "Mo", "Mo", "Mo", "Mo", "Mo", "Mo", "Mo", "Mo", "Mo", "Mo", "Mo", "Mo", "Mo", "Mo", "B", "B", "B", "B", "B", "B", "B", "B", "Mo", "Mo", "Mo", "Mo", "Mo", "Mo", "Mo", "Mo", "Mo", "Mo", "Mo", "Mo", "Mo", "Mo", "Mo", "Mo", "B", "B", "B", "B", "B", "B", "B", "B", "Mo", "Mo", "Mo", "Mo", "Mo", "Mo", "Mo", "Mo", "Mo", "Mo", "Mo", "Mo", "Mo", "Mo", "Mo", "Mo", "B", "B", "B", "B", "B", "B", "B", "B", "Mo", "Mo", "Mo", "Mo", "Mo", "Mo", "Mo", "Mo"], "cartesian_positions_angstrom": [[-6.302, 3.042, -16.03], [-7.382, -7.4, -15.99], [-9.424, -3.228, -15.945], [-4.249, -1.148, -15.97], [-1.829, 2.367, -15.918], [-4.924, -3.916, -15.868], [-3.898, 6.539, -15.844], [-7.071, 0.259, -15.858], [-2.865, 0.457, -15.04], [-5.999, -5.808, -15.031], [-2.068, -1.279, -15.009], [-4.14, 2.887, -15.015], [-9.402, 0.766, -15.007], [-4.984, 4.632, -14.994], [-8.048, -1.658, -14.958], [-7.239, -3.39, -14.928], [-5.167, 0.946, -14.183], [-8.291, -5.304, -14.146], [-7.973, 2.348, -14.14], [-7.231, 5.116, -14.107], [-10.347, -1.142, -14.023], [-0.712, 0.339, -14.061], [-2.826, 4.516, -14.004], [-5.898, -1.75, -13.99], [-2.666, 2.018, -13.309], [-5.657, -4.304, -13.234], [-7.988, -0.057, -13.207], [-4.9, 6.173, -13.197], [-5.395, 3.302, -13.176], [-3.307, -0.731, -13.137], [-10.617, 1.372, -13.137], [-8.444, -2.779, -12.985], [-9.666, -4.721, -12.177], [-11.905, -0.419, -12.147], [-4.463, -2.57, -12.05], [-7.505, -5.055, -11.831], [-4.381, 1.166, -11.78], [-8.491, 1.997, -11.778], [-3.992, 4.595, -11.68], [-10.094, -2.046, -10.697], [-6.75, -1.988, -10.705], [-6.244, 6.326, -10.636], [-2.318, 2.116, -10.192], [-6.354, 2.107, -10.234], [-10.315, 2.112, -9.882], [-6.277, 4.304, -8.932], [-2.058, -0.054, -8.898], [-6.308, -0.08, -8.913], [-10.416, -4.054, -8.855], [-6.263, -3.95, -8.826], [-10.41, -0.154, -8.831], [-4.19, -0.004, -7.438], [-4.181, 4.218, -7.421], [-8.351, -8.381, -7.372], [-8.352, -4.192, -7.356], [-8.324, -0.02, -7.336], [-4.155, -4.092, -7.384], [-4.18, 2.1, -5.95], [-4.182, 6.255, -5.884], [-8.341, -6.289, -5.904], [-8.349, -2.103, -5.872], [-8.348, 2.122, -5.927], [-4.167, -2.04, -5.887], [-6.262, 6.262, -4.428], [-2.087, 2.087, -4.428], [-10.436, -2.087, -4.428], [-10.436, 2.087, -4.428], [-6.262, -2.087, -4.428], [-6.262, 2.087, -4.428], [-2.087, 0.0, -2.952], [-10.436, -4.174, -2.952], [-10.436, 0.0, -2.952], [-6.262, -4.174, -2.952], [-6.262, 0.0, -2.952], [-6.262, 4.174, -2.952], [-4.174, 4.174, -1.476], [-8.349, -8.349, -1.476], [-8.349, -4.174, -1.476], [-8.349, 0.0, -1.476], [-4.174, -4.174, -1.476], [-4.174, 0.0, -1.476], [-4.174, 6.262, 0.0], [-8.349, -6.262, 0.0], [-8.349, -2.087, 0.0], [-8.349, 2.087, 0.0], [-4.174, -2.087, 0.0], [-4.174, 2.087, 0.0], [-2.087, 2.087, 1.476], [-10.436, -2.087, 1.476], [-10.436, 2.087, 1.476], [-6.262, -2.087, 1.476], [-6.262, 2.087, 1.476], [-2.087, -2.087, 1.476], [-10.436, -4.174, 2.952], [-10.436, 0.0, 2.952], [-6.262, -4.174, 2.952], [-6.262, 0.0, 2.952], [-6.262, 4.174, 2.952], [-2.087, 0.0, 2.952], [0.0, 0.0, 4.428], [-8.349, -4.174, 4.428], [-8.349, 0.0, 4.428], [-4.174, -4.174, 4.428], [-4.174, 0.0, 4.428], [-4.174, 4.174, 4.428], [-8.361, -6.262, 5.924], [-8.424, -2.089, 5.902], [-8.452, 2.09, 5.89], [-4.178, -2.087, 5.916], [-4.112, 2.085, 5.902], [-4.113, 6.268, 5.906], [-10.443, -2.073, 7.508], [-6.326, -6.273, 7.475], [-6.326, -2.094, 7.324], [-6.292, 2.046, 7.201], [-2.035, -2.042, 7.328], [-2.049, 2.112, 7.469], [-6.143, 4.117, 8.659], [-6.474, 0.032, 8.73], [-2.063, -0.024, 8.903], [-6.397, -4.114, 8.893], [-10.555, 0.014, 9.031], [-10.32, -4.161, 9.027], [-4.117, -4.087, 9.958], [-4.341, -0.083, 10.068], [-4.151, 3.904, 10.302], [-8.461, 0.115, 10.511], [-4.297, 8.219, 10.683], [-8.281, -3.847, 10.766], [-5.765, 5.563, 11.762], [-4.025, 1.73, 11.864], [-6.274, -1.402, 11.885], [-3.758, -2.13, 11.85], [-8.348, 2.622, 11.896], [-8.22, -6.192, 12.063], [-10.393, -1.968, 12.187], [-7.452, 0.511, 13.172], [-5.327, -3.628, 13.142], [-4.27, 6.795, 13.179], [-8.137, -2.281, 13.168], [-2.137, 2.553, 13.217], [-4.73, 3.926, 13.236], [-2.808, -0.156, 13.254], [-10.225, 1.929, 13.268], [-6.86, 5.671, 14.046], [-7.967, -4.668, 14.028], [-10.03, -0.485, 14.105], [-4.808, 1.511, 14.175], [-8.679, -7.551, 14.116], [-10.776, -3.394, 14.152], [-7.586, 2.932, 14.186], [-5.522, -1.21, 14.19], [-5.768, -4.923, 14.999], [-6.584, -3.121, 15.005], [-7.841, -0.754, 15.006], [-4.686, 5.522, 15.027], [-1.349, -1.082, 15.05], [-8.66, 1.076, 15.05], [-3.384, 3.067, 15.09], [-2.584, 1.358, 15.064], [-3.639, -0.545, 15.882], [-5.74, 3.628, 15.89], [-8.914, -2.612, 15.914], [-6.819, -6.796, 15.931], [-4.388, -3.318, 15.979], [-9.565, -5.397, 16.023], [-11.672, -1.236, 16.011], [-6.505, 0.855, 16.047], [-1.14, 0.48, 16.823], [-6.372, -1.614, 16.817], [-3.244, 4.659, 16.83], [-8.464, 2.589, 16.833], [-3.955, 1.872, 16.952], [-9.176, -0.204, 16.902], [-6.054, 6.052, 16.919], [-7.095, -4.373, 16.898], [-8.125, -6.284, 17.82], [-4.991, -0.027, 17.803], [-10.22, -2.11, 17.82], [-7.076, 4.154, 17.805], [-9.423, -3.856, 17.81], [-6.285, 2.413, 17.807], [-11.502, 0.314, 17.816], [-4.198, -1.774, 17.798], [-2.096, 2.58, 18.717], [-7.306, 0.508, 18.713], [-4.186, 6.762, 18.705], [-5.238, -3.67, 18.705], [-4.917, 3.974, 18.812], [-10.132, 1.898, 18.799], [-2.833, -0.194, 18.804], [-8.052, -2.276, 18.793], [-7.933, -4.735, 19.606], [-4.799, 1.523, 19.615], [-10.024, -0.555, 19.604], [-2.72, -2.64, 19.603], [-10.758, -3.35, 19.701], [-7.62, 2.921, 19.695], [-8.657, -7.515, 19.715], [-5.527, -1.258, 19.687], [-6.566, -3.17, 20.595], [-3.423, 3.097, 20.607], [-8.649, 1.018, 20.595], [-1.343, -1.049, 20.592], [-7.854, -0.73, 20.583], [-4.725, 5.541, 20.591], [-5.775, -4.912, 20.593], [-2.629, 1.349, 20.614], [-8.894, -2.631, 21.467], [-5.75, 3.628, 21.478], [-6.79, -6.82, 21.516], [-3.677, -0.524, 21.516], [-11.684, -1.228, 21.581], [-4.396, -3.335, 21.574], [-9.616, -5.423, 21.618], [-6.492, 0.865, 21.585]]}}], "notes_on_the_results": {"notes": ["in cells 1 and 2 the two interfaces together are rich in the semiconductor's anions, as the search could choose among a face's endings and add atoms; a real contact with fewer to draw on could have another barrier", "the search could add or remove atoms at the chemical potentials given, as if from a reservoir, and the interface energy includes what that gained; had the two crystals been their only source, with pure elements left over, the same cells would give 1.81 J/m², or less if those elements reacted in turn"]}, "run_times": ["structure search with the learned potential PET-MAD, 3 runs (136 to 216 atoms): 817 to 1,301 s each on 16 vCPUs (AMD EPYC, Intel Xeon).", "r²SCAN relaxation in our DFT code, 2 runs (137 to 216 atoms): 227 to 339 s each on 16 vCPUs (AMD EPYC).", "r²SCAN single point in our DFT code (137 atoms): 501 s on 16 vCPUs (AMD EPYC).", "r²SCAN single point in our DFT code (216 atoms): 158 s on 60 vCPUs (AMD EPYC)."]}